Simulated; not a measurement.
{"formula": "Sm3Au3Sb4", "space_group": "I-43d", "property": "relaxed structure and formation energy", "method": {"name": "r²SCAN+rVV10", "program": "our DFT code", "known_error": "On compounds with a large volume per atom in our tests, it missed measured formation enthalpies by 0.06 eV per atom and volumes by 1.7% on average. Its competing phases and elements may have used one too. Put on one zero, their energies agreed within 0.13 meV per atom in nine of ten, but about one magnetic run in fifty ended in another state."}, "notes": ["A learned potential took the relaxation's first steps, and DFT finished it. No distortion of lower symmetry was looked for, except any that an order of spins or orbitals brings, so the crystal may be unstable against one.", "The values with spin–orbit coupling rest on a further run, with no atom moved. All the others leave it out.", "The hull is built from a list of measured and predicted phases of these elements, in the same method. Most of those were relaxed by a learned potential and then loosely by DFT, which in a few left the potential's cell as it was.", "Our list of phases has no other structure of this formula, so none was compared.", "Sm is calculated as trivalent, with its 4f electrons held in the core, so their moment and levels are left out. Its PAW file is pslibrary's, regenerated with an added f projector that was set by agreement with VASP.", "Holding 4f in the core leaves false steps in formation energy from one lanthanide to the next. The energy above the hull mostly cancels these steps. A frozen 4f shell overstates the lanthanides' contraction. In our r²SCAN tests against measured cells, insulators' volumes were typically 2% too large with Pr or Nd and 1 to 2% too small with Dy to Tm, against 0.5% too large with Y, La or Lu. Sm's empty 4f level may really lie below the conduction band, and narrow the gap.", "Without spin–orbit coupling, a narrow gap in r²SCAN+rVV10 of a compound of Sb, Te, Hg or Tl can be too wide as well as too narrow.", "Its values with spin–orbit coupling are our DFT code's without it, plus the changes that VASP finds in r²SCAN, since our DFT code can't add it with our PAW files that hold 4f electrons in the core."], "values": {"formation_energy_eV_per_atom": -1.0, "energy_above_hull_meV_per_atom": 0, "band_gap_eV": 0.74, "gap_is_direct": false, "least_direct_gap_eV": 0.89, "density_g_per_cm3": 10.32, "volume_Å3_per_atom": 24.6, "magnetic_order_without_4f_moments": "none", "formation_energy_with_spin_orbit_eV_per_atom": -0.997, "band_gap_with_spin_orbit_eV": 0.64, "least_direct_gap_with_spin_orbit_eV": 0.76, "dimensions_of_bonding": 3, "is_polar": false, "nearest_neighbours_Å": {"Au–Sb": 2.8, "Sm–Au": 3.05}, "neighbours": {"Sm": "4 Au at 3.05 Å and 8 Sb (4 at 3.41 and 4 at 3.48 Å)", "Au": "4 Sb at 2.80 Å and 4 Sm at 3.05 Å", "Sb": "3 Au at 2.80 Å and 6 Sm (3 at 3.41 and 3 at 3.48 Å)"}, "shortest_distances_of_other_pairs_Å": {"Sb–Sb": 3.68}, "lowest_mixture_of_other_formulas": [{"formula": "SmAuSb", "space_group": "P6_3/mmc", "share_of_atoms": 0.6, "formation_energy_eV_per_atom": -1.041, "structure_is_by_analogy": true}, {"formula": "SmAuSb2", "space_group": "P4/nmm", "share_of_atoms": 0.4, "formation_energy_eV_per_atom": -0.793, "structure_is_from": "the Materials Project"}], "energy_above_that_mixture_meV_per_atom": -59}, "structure": {"cell": {"a": 9.947}, "sites": [["Sm", "12a", 0.375, 0, 0.25], ["Au", "12b", 0.875, 0, 0.25], ["Sb", "16c", 0.0866, 0.0866, 0.0866]], "relaxed_in": "r²SCAN+rVV10", "before_relaxation": {"source": "a calculated one from the Materials Project", "space_group": "I-43d", "cell": {"a": 10.004}, "sites": [["Sm", "12a", 0.375, 0, 0.25], ["Au", "12b", 0.875, 0, 0.25], ["Sb", "16c", 0.0859, 0.0859, 0.0859]]}}, "notes_on_the_results": {"notes": ["The formation energy is relative to rhombohedral Sm, fcc Au and rhombohedral Sb.", "The relaxed crystal is itself among the listed phases, one from the Materials Project, and the Materials Project or the COD lists a sample in its space group.", "No moments survive from a start with parallel spins.", "The band gap is indirect, from a point near k = (0.29, 0.29, 0) to Γ. At their nearest, the two edges' k-points lie 0.26 Å⁻¹ apart. The least direct gap lies at Γ. Here k is in the reciprocal axes of the conventional cell.", "In VASP's r²SCAN, the gap with spin–orbit coupling is 0.64 eV, against 0.74 eV without it."]}, "run_times": {"relaxation_and_ground_state": ["The learned potential PET-OMat, first guess at the structure, which DFT may not use (20 atoms): 7 s on 4 vCPUs (AMD EPYC).", "Our DFT code, r²SCAN+rVV10 single point, 3 runs (20 atoms): from 27 s (3×3×3 k-mesh, spin-polarised) to 37 s (128 k-points) on 4 vCPUs (AMD EPYC), summing to 95 s.", "Our DFT code, r²SCAN+rVV10 relaxation (20 atoms, 32 k-points, 4 steps): 15 s on 16 vCPUs (AMD EPYC).", "Our DFT code, r²SCAN+rVV10 single point with band energies, 2 runs (20 atoms, 4×4×4 k-mesh): 16 s (bands at 11 k-points) and 24 s (bands at 33 k-points) on 16 vCPUs (AMD EPYC)."]}}